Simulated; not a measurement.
{"formula": "TmZn", "space_group": "Pm-3m", "property": "relaxed structure and ground state", "method": {"name": "B3LYP", "program": "our DFT code", "in_general": "The crystal is relaxed with density functional theory in our DFT code, a plane-wave PAW code, using B3LYP, a hybrid functional that was fitted to molecules, with a fifth of exact exchange, with spin. DFT starts from a learned potential's guess (PET-MAD or PET-OMat) where that lies near the starting structure, and from the starting structure too where the guess goes far. A few collinear magnetic orders are tried wherever a moment survives, and the relaxation keeps the starting symmetry unless such an order lowers it. All this is at 0 K, for perfectly ordered crystals, without zero-point energy, spin–orbit coupling, a Hubbard U or long-range dispersion forces. Here r²SCAN relaxes each crystal first and searches its magnetic orders. B3LYP then relaxes it again on a coarser k-mesh, and its energy is corrected to the usual mesh by the change that r²SCAN shows between the two. In HSE06, where we tested it, that leaves an error of about 2 meV per atom in an insulator, and up to 20 in a metal. Where both functionals give a crystal no moments and a gap of over 0.15 eV, and r²SCAN shows that the coarser mesh displaces its structure, that is corrected in the same way.", "caveats": ["Holding 4f in the core can leave false steps in formation energy against La and Lu, which keep it in the valence. We haven't measured them in B3LYP. A frozen 4f shell overstates the lanthanides' contraction. In our r²SCAN tests against measured cells, insulators' volumes were typically 2% too large with Pr or Nd and 1 to 2% too small with Dy to Tm, against 0.5% too large with Y, La or Lu.", "Our PAW files hold the 4f electrons of Tm in the core, as those of a trivalent ion, so its 4f moments and levels are left out unless a method treats that shell by name."]}, "notes": ["Tm is calculated as trivalent, with its 4f electrons held in the core, so their moment and levels are left out. Its PAW file is pslibrary's, regenerated by Quantum ESPRESSO 7.5's atomic code with an added f projector that was set by agreement with VASP.", "Holding 4f in the core can leave false steps in formation energy against La and Lu, which keep it in the valence. We haven't measured them in B3LYP. A frozen 4f shell overstates the lanthanides' contraction. In our r²SCAN tests against measured cells, insulators' volumes were typically 2% too large with Pr or Nd and 1 to 2% too small with Dy to Tm, against 0.5% too large with Y, La or Lu.", "B3LYP began from r²SCAN's result, and ran on a coarser k-mesh. Its energy is corrected to the usual mesh by the change that r²SCAN shows between the two, which in a metal leaves it uncertain by 5 to 20 meV per atom."], "values": {"volume_Å3_per_atom": 22.38, "density_g_per_cm3": 8.69, "formation_energy_eV_per_atom": -0.394, "band_gap_eV": 0.0, "magnetic_order_without_4f_moments": "none"}, "structure": {"cell": {"a": 3.551}, "sites": [["Tm", "1a", 0, 0, 0], ["Zn", "1b", 0.5, 0.5, 0.5]], "relaxed_in": "B3LYP", "starting_structure": "a measured one from the Crystallography Open Database", "before_relaxation": {"space_group": "Pm-3m", "cell": {"a": 3.514}, "sites": [["Tm", "1a", 0, 0, 0], ["Zn", "1b", 0.5, 0.5, 0.5]]}}, "measured": ["Measured at an unlisted temperature: a = 3.514 Å (Sov. J. Contemp. Phys. 25, 24, 1990; COD 1539463). The relaxed volume is 3.2% larger."], "notes_on_the_results": {"notes": ["Relaxed TmZn: space group Pm-3m, 2 atoms in the primitive cell, 22.38 Å³ per atom, 8.69 g/cm³", "Neighbours: Tm has 8 Zn at 3.08 Å and 6 Tm at 3.55 Å. Zn has 8 Tm at 3.08 Å [cube]. The shortest Zn–Zn distance is 3.55 Å.", "Formation energy: −0.394 eV per atom, from hcp Tm (space group P6_3/mmc, with weak ferrimagnetic 5d moments in B3LYP) and hcp Zn (space group P6_3/mmc).", "Magnetism: no moments. Tm's 4f moment is left out, since its 4f electrons are held in the core. No lower state with moments came from a search in r²SCAN.", "r²SCAN had relaxed the crystal to 21.23 Å³ per atom.", "Band gap (B3LYP): none, so it is a metal."]}, "run_times": {"this_calculation": ["The learned potential PET-OMat, first guess at the structure, which DFT may not use (2 atoms): 7 s on 4 vCPUs (Intel Xeon).", "Our DFT code, r²SCAN single point, 15 runs: from 1 s (2 atoms, 11×11×11 k-mesh) to 26 s (4 atoms, 864 k-points, spin-polarised, light settings) on 4 vCPUs, summing to 2.5 min.", "Our DFT code, r²SCAN relaxation, 2 runs (2 atoms): 20 s (2,000 k-points, 6 steps) and 22 s (5,324 k-points, 4 steps) on 4 vCPUs (Intel Xeon).", "Our DFT code, B3LYP relaxation (2 atoms, 11×11×11 k-mesh, 5 steps): 6.5 min on 16 vCPUs (Intel Xeon).", "Together these used 2.0 vCPU-hours."]}}